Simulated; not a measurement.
{"series": "Ions by the loss of cod from Rh(cod)X, in the gas", "what_changes": "the ligand X", "about": "These values are gathered from the members' own records, and the series may have further members that aren't given here. A pair of members is compared in the methods that have both. The methods disagree on it if two put it in opposite orders, each by more than any stated margin, and it's otherwise too close to tell if one is within that margin. Signs are counted likewise. A percentage is null where the mean size is within the margin. Agreement between methods doesn't show that they're right.", "quantities": [{"quantity": "the threshold at 0 K of dissociative ionisation, in eV", "methods_and_checks": ["A threshold is the least energy that an electron has to bring for the parts at rest, with no barrier or resonance calculated, and a negative one means that the step gives out energy. Single points in PySCF, in a triple-zeta basis with diffuse functions (quadruple zeta for CCSD(T)), on ωB97X-D3(BJ) structures, with a shared spin–orbit shift and, unless the value is vertical, zero-point energy. A member may never have been made. Each ion has the lowest form that any start reached. Other isomers weren't searched for, and may lie lower. The check that follows covers only the members that are marked as within it. On 16 measured thresholds of dissociative ionisation (of halomethanes, three hydrides and three carbonyls), ωB97M-V is off by a mean of 0.25 eV (2.1%), which passes the limit of 3% that was set beforehand, as do its trends."], "members": [{"member": "e⁻ + RhCp(cod) → RhCp⁺ + cod + 2 e⁻ (X = Cp)", "ωB97M-V": 9.94, "PBE0-D3(BJ)": 10.16, "r²SCAN-D4": 10.4, "B2GP-PLYP-D3(BJ)": 10.62}, {"member": "e⁻ + Rh(MeCp)(cod) → Rh(MeCp)⁺ + cod + 2 e⁻ (X = MeCp, methylcyclopentadienyl)", "ωB97M-V": 9.76, "PBE0-D3(BJ)": 9.94, "r²SCAN-D4": 10.15, "B2GP-PLYP-D3(BJ)": 10.44}, {"member": "e⁻ + Rh(EtCp)(cod) → Rh(EtCp)⁺ + cod + 2 e⁻ (X = EtCp, ethylcyclopentadienyl)", "ωB97M-V": 9.75, "PBE0-D3(BJ)": 9.94, "r²SCAN-D4": 10.14, "B2GP-PLYP-D3(BJ)": 10.42}, {"member": "e⁻ + Rh(C5Me5)(cod) → Rh(C5Me5)⁺ + cod + 2 e⁻ (X = C5Me5, pentamethylcyclopentadienyl)", "ωB97M-V": 9.23, "PBE0-D3(BJ)": 9.34, "r²SCAN-D4": 9.49, "B2GP-PLYP-D3(BJ)": 9.89}, {"member": "e⁻ + Rh(acac)(cod) → Rh(acac)⁺ + cod + 2 e⁻ (X = acac, acetylacetonato)", "ωB97M-V": 10.56, "PBE0-D3(BJ)": 10.65, "r²SCAN-D4": 10.88, "B2GP-PLYP-D3(BJ)": 11.19}, {"member": "e⁻ + Rh(hfac)(cod) → Rh(hfac)⁺ + cod + 2 e⁻ (X = hfac, hexafluoroacetylacetonato)", "ωB97M-V": 11.74, "PBE0-D3(BJ)": 11.84, "r²SCAN-D4": 12.04, "B2GP-PLYP-D3(BJ)": 12.4}, {"member": "e⁻ + Rh(Me-amd)(cod) → Rh(Me-amd)⁺ + cod + 2 e⁻ (X = Me-amd, N,N'-dimethylacetamidinato)", "ωB97M-V": 9.83, "PBE0-D3(BJ)": 9.95, "r²SCAN-D4": 10.19, "B2GP-PLYP-D3(BJ)": 10.51}], "agreement": {"margin": 0.05, "all methods": {"on_each_member's_sign": {"agree": 7, "disagree": 0}, "on_each_pair's_order": {"agree": 18, "disagree": 0, "too_close_to_tell": 3}}, "PBE0-D3(BJ) against ωB97M-V": {"on_each_member's_sign": {"agree": 7, "disagree": 0}, "on_each_pair's_order": {"agree": 18, "disagree": 0, "too_close_to_tell": 3}, "mean_difference": 0.144, "mean_absolute_difference_as_percent_of_the_mean_size": 1.4, "mean_absolute_difference_in_changes_between_members_as_percent_of_their_mean_size": 6.9}, "r²SCAN-D4 against ωB97M-V": {"on_each_member's_sign": {"agree": 7, "disagree": 0}, "on_each_pair's_order": {"agree": 18, "disagree": 0, "too_close_to_tell": 3}, "mean_difference": 0.354, "mean_absolute_difference_as_percent_of_the_mean_size": 3.5, "mean_absolute_difference_in_changes_between_members_as_percent_of_their_mean_size": 9.1}, "B2GP-PLYP-D3(BJ) against ωB97M-V": {"on_each_member's_sign": {"agree": 7, "disagree": 0}, "on_each_pair's_order": {"agree": 20, "disagree": 0, "too_close_to_tell": 1}, "mean_difference": 0.666, "mean_absolute_difference_as_percent_of_the_mean_size": 6.6, "mean_absolute_difference_in_changes_between_members_as_percent_of_their_mean_size": 2.3}}}, {"quantity": "the threshold at 0 K of dissociative attachment, with the electron on what remains, in eV", "methods_and_checks": ["A threshold is the least energy that an electron has to bring for the parts at rest, with no barrier or resonance calculated, and a negative one means that the step gives out energy. Single points in PySCF, in a triple-zeta basis with diffuse functions (quadruple zeta for CCSD(T)), on ωB97X-D3(BJ) structures, with a shared spin–orbit shift and, unless the value is vertical, zero-point energy. A member may never have been made. Each ion has the lowest form that any start reached. Other isomers weren't searched for, and may lie lower. Thresholds of attachment aren't checked against measurements."], "members": [{"member": "e⁻ + RhCp(cod) → RhCp⁻ + cod (X = Cp)", "ωB97M-V": 2.87, "PBE0-D3(BJ)": 2.98, "r²SCAN-D4": 3.14, "B2GP-PLYP-D3(BJ)": 3.57}, {"member": "e⁻ + Rh(MeCp)(cod) → Rh(MeCp)⁻ + cod (X = MeCp, methylcyclopentadienyl)", "ωB97M-V": 2.96, "PBE0-D3(BJ)": 3.06, "r²SCAN-D4": 3.2, "B2GP-PLYP-D3(BJ)": 3.66}, {"member": "e⁻ + Rh(EtCp)(cod) → Rh(EtCp)⁻ + cod (X = EtCp, ethylcyclopentadienyl)", "ωB97M-V": 2.95, "PBE0-D3(BJ)": 3.06, "r²SCAN-D4": 3.18, "B2GP-PLYP-D3(BJ)": 3.66}, {"member": "e⁻ + Rh(C5Me5)(cod) → Rh(C5Me5)⁻ + cod (X = C5Me5, pentamethylcyclopentadienyl)", "ωB97M-V": 3.16, "PBE0-D3(BJ)": 3.23, "r²SCAN-D4": 3.3, "B2GP-PLYP-D3(BJ)": 3.88}, {"member": "e⁻ + Rh(acac)(cod) → Rh(acac)⁻ + cod (X = acac, acetylacetonato)", "note": "The methods disagree on the spin of Rh(acac)⁻: the quartet is lower in B2GP-PLYP-D3(BJ), by up to 0.12 eV. The relaxed Rh(acac)⁻ is taken as the doublet in every method. In ωB97M-V, Rh(acac)⁻ is a mixture of spins (⟨S²⟩ is 1.20, against 0.75 for a pure doublet), and no energy is corrected for that.", "ωB97M-V": 3.03, "PBE0-D3(BJ)": 3.19, "r²SCAN-D4": 3.41, "B2GP-PLYP-D3(BJ)": 3.79}, {"member": "e⁻ + Rh(hfac)(cod) → Rh(hfac)⁻ + cod (X = hfac, hexafluoroacetylacetonato)", "note": "In ωB97M-V, Rh(hfac)⁻ is a mixture of spins (⟨S²⟩ is 1.36, against 0.75 for a pure doublet), and no energy is corrected for that.", "ωB97M-V": 2.05, "PBE0-D3(BJ)": 2.11, "r²SCAN-D4": 2.23, "B2GP-PLYP-D3(BJ)": 2.81}, {"member": "e⁻ + Rh(Me-amd)(cod) → Rh(Me-amd)⁻ + cod (X = Me-amd, N,N'-dimethylacetamidinato)", "note": "The methods disagree on the spin of Rh(Me-amd)⁻: the doublet is lower in ωB97M-V, by up to 0.03 eV. The relaxed Rh(Me-amd)⁻ is taken as the quartet in every method.", "ωB97M-V": 3.28, "PBE0-D3(BJ)": 3.38, "r²SCAN-D4": 3.64, "B2GP-PLYP-D3(BJ)": 3.91}], "agreement": {"margin": 0.05, "all methods": {"on_each_member's_sign": {"agree": 7, "disagree": 0}, "on_each_pair's_order": {"agree": 17, "disagree": 1, "too_close_to_tell": 3}}, "PBE0-D3(BJ) against ωB97M-V": {"on_each_member's_sign": {"agree": 7, "disagree": 0}, "on_each_pair's_order": {"agree": 19, "disagree": 0, "too_close_to_tell": 2}, "mean_difference": 0.101, "mean_absolute_difference_as_percent_of_the_mean_size": 3.5, "mean_absolute_difference_in_changes_between_members_as_percent_of_their_mean_size": 9.0}, "r²SCAN-D4 against ωB97M-V": {"on_each_member's_sign": {"agree": 7, "disagree": 0}, "on_each_pair's_order": {"agree": 18, "disagree": 1, "too_close_to_tell": 2}, "mean_difference": 0.257, "mean_absolute_difference_as_percent_of_the_mean_size": 8.9, "mean_absolute_difference_in_changes_between_members_as_percent_of_their_mean_size": 25.7}, "B2GP-PLYP-D3(BJ) against ωB97M-V": {"on_each_member's_sign": {"agree": 7, "disagree": 0}, "on_each_pair's_order": {"agree": 19, "disagree": 0, "too_close_to_tell": 2}, "mean_difference": 0.711, "mean_absolute_difference_as_percent_of_the_mean_size": 24.5, "mean_absolute_difference_in_changes_between_members_as_percent_of_their_mean_size": 12.2}}}]}